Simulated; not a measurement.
{"formula": "MgPtGa3", "space_group": "I4mm", "property": "relaxed structure and formation energy", "method": {"name": "r²SCAN", "program": "our DFT code", "known_error": "On alloys and other crystals with few anions or none in our tests, it missed measured formation enthalpies by 0.05 eV per atom and volumes by 1.5% on average. Its competing phases and elements may have used any of our builds. Put on one zero, their energies agreed within 0.13 meV per atom in nine of ten, but about one magnetic run in fifty ended in another state."}, "notes": ["A learned potential took the relaxation's first steps, and DFT finished it. No distortion of lower symmetry was looked for, except any that an order of spins or orbitals brings, so the crystal may be unstable against one.", "The values with spin–orbit coupling rest on a further run, with no atom moved. All the others leave it out. In our tests on six compounds, our DFT code and VASP differed by 0.01 eV per atom on average in the coupling's effect on the formation energy.", "The hull is built from a list of measured and predicted phases of these elements, in the same method. Most of those were relaxed by a learned potential and then loosely by DFT, which in a few left the potential's cell as it was.", "In our tests the cohesive energies of 22 transition metals missed by 0.4 eV per atom on average, and a compound carries its elements' errors in proportion.", "The states at the Fermi level are averaged over about 0.1 eV.", "A label such as Ga1 counts that element's sites, in the structure's order.", "The formation energy is relative to hcp Mg, fcc Pt and α-Ga.", "Our list of phases has no other structure of this formula, so none was compared."], "structure": {"cell": {"a": 3.827, "c": 12.059}, "sites": [["Mg", "2a", 0, 0, 0], ["Pt", "2a", 0, 0, 0.4317], ["Ga", "2a", 0, 0, 0.6357], ["Ga", "4b", 0, 0.5, 0.2858]], "relaxed_in": "r²SCAN", "before_relaxation": {"source": "a guess, made by putting other elements into another crystal's structure, and relaxing or resizing it with learned potentials", "space_group": "I4mm", "cell": {"a": 3.856, "c": 11.929}, "sites": [["Mg", "2a", 0, 0, 0], ["Pt", "2a", 0, 0, 0.4322], ["Ga", "2a", 0, 0, 0.6383], ["Ga", "4b", 0, 0.5, 0.2861]]}}, "values": {"formation_energy_eV_per_atom": -0.44, "energy_above_hull_meV_per_atom": 70, "cohesive_energy_eV_per_atom": 3.62, "band_gap_eV": 0.0, "states_at_fermi_level_per_eV_per_atom": 0.31, "unenhanced_sommerfeld_coefficient_mJ_per_K2_per_mol_of_atoms": 0.73, "density_g_per_cm3": 8.06, "volume_Å3_per_atom": 17.66, "magnetic_order": "none", "formation_energy_with_spin_orbit_eV_per_atom": -0.429, "band_gap_with_spin_orbit_eV": 0.0, "states_at_fermi_level_with_spin_orbit_per_eV_per_atom": 0.3, "dimensions_of_bonding": 3, "is_polar": true, "nearest_neighbours_Å": {"Pt–Ga": 2.46, "Mg–Pt": 2.83}, "neighbours": {"Mg": "4 Pt at 2.83 Å and 8 Ga (4 at 3.16 and 4 at 3.21 Å)", "Pt": "5 Ga (1 at 2.46 and 4 at 2.60 Å) and 4 Mg at 2.83 Å", "Ga1": "1 Pt at 2.46 Å, 4 Ga at 2.63 Å and 4 Mg at 3.16 Å", "Ga2": "2 Pt at 2.60 Å, 6 Ga (2 at 2.63 and 4 at 2.71 Å) and 2 Mg at 3.21 Å"}, "shortest_distances_of_other_pairs_Å": {"Mg–Mg": 3.83, "Pt–Pt": 3.83}, "lowest_mixture_of_other_formulas": [{"formula": "MgPtGa2", "space_group": "Cmcm", "share_of_atoms": 0.8, "formation_energy_eV_per_atom": -0.637, "structure_is_from": "OQMD"}, {"formula": "Ga", "share_of_atoms": 0.2}], "energy_above_that_mixture_meV_per_atom": 70}, "notes_on_the_results": {"notes": ["The relaxed crystal is itself among the listed phases, one built by analogy with a form of CaPtGa₃.", "No moments survive from a start with parallel spins."]}, "run_times": {"relaxation_and_ground_state": ["The learned potential PET-MAD, first guess at the structure, which DFT may not use (5 atoms): 14 s on 4 vCPUs (AMD EPYC).", "Our DFT code, r²SCAN single point, 4 runs (5 atoms): from 9 s (400 k-points, light settings) to 17 s (400 k-points, spin-polarised, light settings) on 4 vCPUs (Intel Xeon), summing to 54 s.", "Our DFT code, r²SCAN relaxation, 2 runs (5 atoms): 19 s (400 k-points, 4 steps) and 26 s (972 k-points, 5 steps) on 4 vCPUs (Intel Xeon).", "Our DFT code, r²SCAN single point with band energies (5 atoms, 512 k-points, bands at 210 k-points): 39 s on 4 vCPUs (Intel Xeon).", "Our DFT code, r²SCAN single point with density of states (5 atoms, 243 k-points, 1,944-point k-mesh for the density of states): 25 s on 4 vCPUs (Intel Xeon).", "Our DFT code, r²SCAN+SOC single point with density of states (5 atoms, 243 k-points, 1,944-point k-mesh for the density of states): 8 s on 16 vCPUs (AMD EPYC).", "Together these used 14 vCPU-minutes."]}}